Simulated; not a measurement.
{"formula": "Sc4Ga3", "space_group": "R-3", "property": "magnetic ground state among collinear orders", "method": {"name": "r²SCAN", "program": "dft", "known_error": "On metals with no moment on V to Ni or in an f shell in our tests, it told rightly whether a magnet has a net moment or is an antiferromagnet in 4 of 7, gave moments to 7 of 18 that have no magnetic order, and made weak magnets' moments several times too large. Its competing phases and elements may have used any of our builds. Put on one zero, their energies agreed within 0.13 meV per atom in nine of ten, but about one magnetic run in fifty ended in another state."}, "notes": ["The moments are spins alone, and a site's is that within a sphere whose radius is about 0.4 of its atom's shortest bond.", "A label such as Sc1 counts that element's sites, in the structure's order.", "r²SCAN can give a metal moments that are too large, or that the real one lacks, and can choose the wrong order."], "caution": "Some of these results are doubtful; see the notes after them.", "values": {"magnetic_order": "antiferromagnetic", "kind_of_order_is_decided_in_this_method": true, "net_moment_μB_per_formula_unit": 0.0, "site_moments_μB": {"Sc1": [0.53, -0.53], "Sc3": [0.1, -0.1]}, "list_of_orders": [{"order": "the ground state's order (spins opposed in all of the Sc1–Sc1 pairs at 5.91 Å and all at 7.56 Å)", "energy_meV_per_magnetic_atom": -33}, {"order": "spins opposed in none of the Sc1–Sc1 pairs at 5.91 Å and 2/3 at 7.56 Å", "energy_meV_per_magnetic_atom": -24}, {"order": "spins opposed in all of the Sc1–Sc1 pairs at 5.91 Å and 1/3 at 7.56 Å", "energy_meV_per_magnetic_atom": -10.6}, {"order": "parallel spins", "energy_meV_per_magnetic_atom": 0}]}, "structure": {"cell": {"a": 12.64, "c": 5.907}, "sites": [["Sc", "3a", 0, 0, 0], ["Sc", "3b", 0, 0, 0.5], ["Sc", "18f", 0.0526, 0.2521, 0.1791], ["Ga", "18f", 0.0487, 0.2241, 0.7001]], "relaxed_in": "r²SCAN", "starting_structure": "a calculated one from the Alexandria database"}, "ground_state": {"method": "r²SCAN", "program": "dft", "energy_above_hull_meV_per_atom": 76}, "notes_on_the_results": {"notes": ["By their coarse meshes of k-points, the list's energies can be several meV off.", "Spins are opposed in all of the Sc1–Sc1 pairs at 5.91 Å and in all at 7.56 Å. The spins form alternating (001) layers, 2.0 Å apart.", "This is the lowest state found from five collinear starts. The list's distances and energies, per magnetic atom, are from rougher runs with fewer k-points, on the structure relaxed from parallel spins. With the full k-points, and relaxed only where that promised a gain, this state lies 35 meV per magnetic atom below parallel spins. Relaxing this order promised next to no gain, so its structure is the one to which the parallel start relaxed. The list leaves out the state without moments, which lies at +31. The atoms that count as magnetic here are 1/8 of the Sc."]}}